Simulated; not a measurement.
{"formula": "VCuSi", "space_group": "Pnma", "property": "orbital make-up of the electronic states", "method": {"name": "r²SCAN, with Löwdin's projections of the states", "program": "our DFT code", "known_error": "In our tests on 61 crystals, our DFT code and VASP agreed within 0.05 eV on a centre and 1 point on a share nine times in ten, but another choice of orbitals often changes a share by 10 to 60% of itself, and typically moves a centre by 0.1 eV, or by 0.3 for an early metal's d and 0.7 for a metal's p."}, "notes": ["Our DFT code projects the states on free atoms' orbitals, made orthogonal by Löwdin's method, and our own script averages over energy, so counts and shares are approximate.", "A shell's centre is the mean energy of the middle 80% of its filled states, over all its element's atoms, and its marks are the means around their 10% and 90% points. Its count includes its share of the bonds, so a formally empty shell has one too.", "Energies are from the Fermi level, and states are counted down to −12 eV, or −17 for V 3d and Si 3p. A shell may have gaps between its marks, so its centre is a mean and needn't be a level. Weight in a distant band can pull a mark far out, and the centre too.", "Densities of states are of both spins, and are converged to about 5%, except beside narrow peaks and in dips. Those at the Fermi level are averaged over about 0.1 eV, so beside a steep edge they take in its tail.", "The rest of the states lies in shells that aren't named, such as most elements' outer s, or in no orbital, as between the atoms. Most metals' empty p shells aren't projected on, so their neighbours' counts and shares take in part of that weight."], "caution": "The crystal's structure or ground state is in some doubt; see the notes after the results.", "values": {"filled_shells": {"V 3d": {"electrons_per_atom": 4.1, "centre_eV": -1.93, "lower_mark_eV": -5.1, "upper_mark_eV": -0.5}, "Cu 3d": {"electrons_per_atom": 9.7, "centre_eV": -4.33, "lower_mark_eV": -5.6, "upper_mark_eV": -2.8}, "Si 3p": {"electrons_per_atom": 3.3, "centre_eV": -4.19, "lower_mark_eV": -6.9, "upper_mark_eV": -1.5}}, "states_at_the_fermi_level_per_eV_per_atom": 0.29, "mean_states_per_eV_per_atom_in_ranges_from_the_fermi_level": {"−1.5 to 0 eV": 0.55, "−0.3 to 0 eV": 0.34, "0 to 0.3 eV": 0.39, "0 to 1.5 eV": 0.73}, "shares_at_the_fermi_level_percent": {"V 3d": 77, "Si 3p": 11, "Cu 3d": 6, "the rest": 6}, "states_at_the_fermi_level_per_eV_per_atom_of_its_element": {"V 3d": 0.66, "Cu 3d": 0.054, "Si 3p": 0.091}}, "structure": {"cell": {"a": 6.076, "b": 3.512, "c": 7.126}, "sites": [["V", "4c", 0.0263, 0.25, 0.1611], ["Cu", "4c", 0.1435, 0.25, 0.559], ["Si", "4c", 0.2665, 0.25, 0.8626]], "relaxed_in": "r²SCAN", "starting_structure": "a calculated one from the Alexandria database"}, "ground_state": {"method": "r²SCAN", "program": "our DFT code", "energy_above_hull_meV_per_atom": 59, "magnetic_order": "antiferromagnetic"}, "notes_on_the_results": {"notes": ["Within 1.5 eV of the Fermi level the density of states, per eV and atom and averaged over about 0.1 eV, is highest (1.04) at +0.65 eV. Within 1.5 eV of the Fermi level it is lowest (0.27) at −0.05 eV.", "The remaining notes are on the crystal's structure and ground state.", "Only some starts reach its moments, and DFT often gives such a metal moments that the real one lacks, so this one's may not be real.", "In its magnetic order, a distortion shifts atoms by up to 0.01 Å, which is averaged out in the structure that is given."]}, "run_times": {"this_property": ["Our DFT code, r²SCAN single point with density of states (24 atoms, 160 k-points, 931-point k-mesh for the density of states, spin-polarised): 5.5 min on 16 vCPUs (AMD EPYC)."]}}